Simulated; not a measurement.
{"title": "On amorphous AlF₃, SiCl₄ hands one Cl to one Al atom, and leaves with one of the surface's halogen atoms", "sort": "barrier of a ligand exchange", "process": "A model of a step in thermal atomic layer etching. Materials and reagents are varied systematically, so this pair needn't be a known or workable etch.", "equation": "F* + SiCl₄ → Cl* + SiFCl₃", "notation": "A star marks what is bound to the surface. Each gas is the one written molecule, though some would condense or form dimers, as those of Al and Ga do strongly.", "surface": "amorphous AlF₃. The reacting atom is one of the top Al atoms, chosen for its low coordination. It starts with 5 F as neighbours, of which 1 F is terminal. Only paths that hand the ligand to that atom were searched.", "series": [{"series": "On fluorides and fluorinated surfaces, SiCl₄ hands one Cl to a metal atom, and leaves with one of the surface's halogen atoms", "what_changes": "the surface", "here": "amorphous AlF₃"}, {"series": "On surfaces of AlF₃, SiCl₄ hands one Cl to a metal atom, and leaves with one of the surface's halogen atoms", "what_changes": "the face or the site", "here": "amorphous AlF₃"}, {"series": "On amorphous AlF₃, a reagent hands one Cl to one Al atom, and leaves with one of the surface's halogen atoms", "what_changes": "the reagent", "here": "SiCl₄"}, {"series": "On amorphous AlF₃, MCl₄ hands one Cl to one Al atom, and leaves with one of the surface's halogen atoms", "what_changes": "the central atom M", "here": "Si"}, {"series": "On amorphous AlF₃, a compound of Si hands one Cl to one Al atom, and leaves with one of the surface's halogen atoms", "what_changes": "the ligands that stay", "here": "SiCl₄"}, {"series": "On amorphous AlF₃, SiL₄ hands one L to one Al atom, and leaves with one of the surface's halogen atoms", "what_changes": "the ligand L", "here": "Cl"}], "method": {"slab": "The slab is the lowest of 16 melts that were quenched within about 25 ps by the learned potential PET-MAD with D3(BJ). Both its sides were relaxed in r²SCAN+rVV10 before its lowest atoms were held. For this record DFT relaxed all but the 46 held atoms of the slab's 104 (Al₂₆F₇₈), in a periodic cell of 11.80 by 11.80 Å at 90° (1.39 nm²) that is 27.5 Å high.", "dft": "Plane-wave PAW DFT, with a cutoff of 570 eV (around which the plane waves fade out), the Γ point alone, Gaussian smearing of 0.02 eV and a dipole correction. Each gas is one molecule in a box, at the same cutoff. Structures were converged on r²SCAN+rVV10's own forces, to 0.03 eV/Å unless a doubt says otherwise, by our optimiser, in which a learned potential only chooses the next point. Each energy is then a single point with a search for lower electronic states, magnetic ones included. The values in HSE06-D3(BJ), rev-vdW-DF2, RPBE and ωB97M-V are such single points on r²SCAN+rVV10's structures, and not those methods' own minima or saddles. RPBE has no dispersion term, so can put a state that dispersion binds, as it does a large adsorbed molecule, far too high.", "search": "Paths were searched with the potential PET-MAD (PET-MAD-S 1.6, learned from r²SCAN without spin), with D3(BJ) added. From 60 choices of reacting atoms it relaxed 217 poses with the bonds half made, tried to climb from 33 of them to saddles, and drove the bonds from 20 other starts, and found 32 paths, repeats included. The choices were of these sorts: Si goes to a terminal F of the same Al atom; Si goes to a bridging F of the same Al atom; Si goes to a bridging F that isn't bonded to that Al atom. 4 of the lowest paths were then tried in DFT. The record gives one that runs downhill from the gas if there is one, and otherwise the lowest, preferring those without side reactions. Each saddle has a negative curvature in DFT, and was followed down on both sides. A lower path, or another reaction altogether, may exist. Any barrier between the gas and the path's start wasn't searched for in DFT. Where a path's products lie above its saddle, it was ranked mostly by their energy in the potential. The potential also searched for deeper bound states, from about 30 starts in which the ligand had already passed. By the potential, none was deep enough for its rise to the products to exceed the path's largest.", "zero_point_terms": "They are harmonic, from the vibrations of 11 atoms at and around the reacting bonds, with all the others held.", "warnings": "The optimiser's points go through the program's interface for dynamics, which can warn of a trajectory's energy whenever the search jumps to an unrelated structure. A real change of electronic state at a given structure shows against its single point, and is then listed as a doubt."}, "known_errors": ["This sort missed our check against the temperatures at which chlorosilanes begin to exchange Cl for F on fluoride powders, which tests only an order. Over 14 cases, the path's highest point over the free reagent in r²SCAN+rVV10 put 16 of 22 like pairs (73%) in the measured order, where the mark was 75% and chance gives 50%. No other reagent or sort of surface was tested. Si(CH₃)₄, which doesn't react, lay above SiCl₄ on 5 of the 5 fluorides that have both values, where the mark was 5 of 6. No single step's measured barrier was found.", "A search with twice the effort and another seed led DFT to a highest saddle or a product over 0.1 eV lower in 8 of 28 repeated cases (by up to 1.19 eV), and to another sort of outcome in 3. On bare oxides alone, it found a lower one in 4 of 7. A finer k-mesh changed 14 cases' energies by 0.003 eV on average (0.4% of their mean size), and by at most 0.01.", "Molecules and crystals passed our check of the changes between like cases, against measured or tabulated enthalpies, which include the vibrations that these energies lack. r²SCAN+rVV10's mean errors, with their shares of the enthalpies' mean size, were 0.17 eV (5%) for 19 sublimations of halides, 0.10 eV (9%) for 13 gaseous dimers and adducts, 0.31 eV (33%) for 9 gas reactions that each exchange two to four F for Cl (half of it from InF₃ alone) and 0.33 eV (35%) for 4 reactions that form gaseous acetylacetonates. In the first two groups its values mostly lie above the enthalpies. On r²SCAN+rVV10's structures the four shares were 4, 8, 50 and 52% in HSE06-D3(BJ); 11, 10, 39 and 46% in rev-vdW-DF2; 43, 42, 41 and 53% in RPBE; 4, 5, 35 and 24% in ωB97M-V.", "Energies are electronic ones, extrapolated to no smearing, with no zero-point, thermal or entropy terms and no spin–orbit coupling. They hold for this slab and coverage, and the slab's size wasn't varied for this case."], "doubts": ["An amorphous surface has many unlike sites, and this is one site of one small model.", "Some of these results are doubtful; see the notes after them."], "reacting_bonds": {"site_and_mechanism": "Si goes to a terminal F of the same Al atom", "bonds_to_form": ["Cl109–Al17", "Si105–F99"], "bonds_to_break": ["Si105–Cl109"], "bonds_free_to_break_or_stay": ["F99–Al17"]}, "outcome": "One saddle was found on the path.", "values": [{"quantity": "barrier", "definition": "The energy of the saddle less that of the adsorbed complex. The path itself starts 0.47 eV above the latter, and no barrier between those two was calculated.", "eV": {"r²SCAN+rVV10": 1.1, "HSE06-D3(BJ)": 1.15, "rev-vdW-DF2": 1.04, "RPBE": 0.96, "ωB97M-V": 1.1}, "agreement": "The slab's 4 methods with dispersion span 0.11 eV, or 10% of r²SCAN+rVV10's value.", "zero_point_term_to_add_eV": {"r²SCAN+rVV10": -0.01}}, {"quantity": "saddle's energy from the gas", "definition": "The energy of the saddle less that of the reactants apart. It's negative where the saddle lies below the gas's level.", "eV": {"r²SCAN+rVV10": 0.36, "HSE06-D3(BJ)": 0.41, "rev-vdW-DF2": 0.46, "RPBE": 1.14, "ωB97M-V": 0.38}, "agreement": "The slab's 4 methods with dispersion agree on the sign, and span 0.10 eV, or 28% of r²SCAN+rVV10's value. RPBE, without dispersion, has the same sign as r²SCAN+rVV10.", "zero_point_term_to_add_eV": {"r²SCAN+rVV10": 0.01}}, {"quantity": "reverse barrier", "definition": "The energy of the saddle less that of the path's end.", "eV": {"r²SCAN+rVV10": 1.03, "HSE06-D3(BJ)": 1.12, "rev-vdW-DF2": 0.98, "RPBE": 1.03, "ωB97M-V": 1.05}, "agreement": "The slab's 4 methods with dispersion span 0.14 eV, or 14% of r²SCAN+rVV10's value.", "zero_point_term_to_add_eV": {"r²SCAN+rVV10": 0.0}}, {"quantity": "largest rise", "definition": "Each method's own largest rise from one state to a later one, between the reactants and the products, among the states that it calculated. In r²SCAN+rVV10 it's from the adsorbed complex to the saddle.", "eV": {"r²SCAN+rVV10": 1.1, "HSE06-D3(BJ)": 1.15, "rev-vdW-DF2": 1.04, "RPBE": 1.14, "ωB97M-V": 1.1}, "agreement": "The slab's 4 methods with dispersion span 0.11 eV, or 10% of r²SCAN+rVV10's value.", "zero_point_term_to_add_eV": {"r²SCAN+rVV10": -0.01}}, {"quantity": "adsorption energy", "definition": "The energy of the adsorbed complex less that of the reactants apart. It's negative where the gas binds, before it reacts. Only places near the reacting sites were searched.", "eV": {"r²SCAN+rVV10": -0.74, "HSE06-D3(BJ)": -0.74, "rev-vdW-DF2": -0.58, "RPBE": 0.19, "ωB97M-V": -0.71}, "agreement": "The slab's 4 methods with dispersion agree on the sign, and span 0.16 eV, or 22% of r²SCAN+rVV10's value. RPBE, without dispersion, has the opposite sign to r²SCAN+rVV10.", "zero_point_term_to_add_eV": {"r²SCAN+rVV10": 0.02}}, {"quantity": "reaction energy", "definition": "The energy of the products apart less that of the reactants apart. It's negative where the step releases energy. The surface after was relaxed from this path's end, and may not be in its lowest form.", "eV": {"r²SCAN+rVV10": -0.22, "HSE06-D3(BJ)": -0.2, "rev-vdW-DF2": -0.16, "RPBE": -0.14, "ωB97M-V": -0.23}, "agreement": "The slab's 4 methods with dispersion agree on the sign, and span 0.07 eV, or 32% of r²SCAN+rVV10's value. RPBE, without dispersion, has the same sign as r²SCAN+rVV10.", "zero_point_term_to_add_eV": {"r²SCAN+rVV10": 0.0}}, {"quantity": "reaction energy before anything leaves", "definition": "The energy of the path's end less that of the reactants apart.", "eV": {"r²SCAN+rVV10": -0.66, "HSE06-D3(BJ)": -0.71, "rev-vdW-DF2": -0.52, "RPBE": 0.12, "ωB97M-V": -0.67}, "agreement": "The slab's 4 methods with dispersion agree on the sign, and span 0.19 eV, or 29% of r²SCAN+rVV10's value. RPBE, without dispersion, has the opposite sign to r²SCAN+rVV10.", "zero_point_term_to_add_eV": {"r²SCAN+rVV10": 0.02}}, {"quantity": "desorption energy of what leaves", "definition": "The energy of the products apart less that of the path's end. It includes the surface's relaxation afterwards, and no barrier to it was searched for.", "eV": {"r²SCAN+rVV10": 0.45, "HSE06-D3(BJ)": 0.51, "rev-vdW-DF2": 0.37, "RPBE": -0.25, "ωB97M-V": 0.45}, "agreement": "The slab's 4 methods with dispersion agree on the sign, and span 0.14 eV, or 31% of r²SCAN+rVV10's value. RPBE, without dispersion, has the opposite sign to r²SCAN+rVV10.", "zero_point_term_to_add_eV": {"r²SCAN+rVV10": -0.01}}], "rate_constants": {"about": "log₁₀ of rates in s⁻¹ over one saddle at one site, by harmonic transition-state theory. Each takes its method's energies, and r²SCAN+rVV10's quantum vibrations of the atoms that the zero-point terms cover, with those under 50 cm⁻¹ raised to that. The spread is that of the methods with dispersion. It isn't the whole error, since tunnelling, other paths, anharmonic motion and the other atoms' entropy are left out. None is given where a barrier is too low for the theory, or from a molecule that the method binds by under 3kT. They haven't been checked against measurements, and aren't rates of growth or etching.", "tables": [{"of": "From the gas over the saddle. It's for a free site and an ideal gas at 1 Torr, and holds while adsorbed molecules mostly desorb again. None is given where they would mostly fill the site.", "rates": [{"celsius": 150, "log10_per_second": {"r²SCAN+rVV10": -4.6, "HSE06-D3(BJ)": -5.2, "rev-vdW-DF2": -5.8, "RPBE": -13.9, "ωB97M-V": -4.8}, "spread_in_decades": 1.2}, {"celsius": 250, "log10_per_second": {"r²SCAN+rVV10": -3.6, "HSE06-D3(BJ)": -4.1, "rev-vdW-DF2": -4.6, "RPBE": -11.1, "ωB97M-V": -3.8}, "spread_in_decades": 1.0}, {"celsius": 350, "log10_per_second": {"r²SCAN+rVV10": -2.9, "HSE06-D3(BJ)": -3.3, "rev-vdW-DF2": -3.7, "RPBE": -9.2, "ωB97M-V": -3.1}, "spread_in_decades": 0.8}]}, {"of": "From the adsorbed complex over the saddle. The molecule can desorb instead, so this doesn't rank gases by how readily they react.", "rates": [{"celsius": 150, "log10_per_second": {"r²SCAN+rVV10": -1.4, "HSE06-D3(BJ)": -2.0, "rev-vdW-DF2": -0.7, "RPBE": null, "ωB97M-V": -1.3}, "spread_in_decades": 1.3}, {"celsius": 250, "log10_per_second": {"r²SCAN+rVV10": 1.1, "HSE06-D3(BJ)": 0.6, "rev-vdW-DF2": 1.7, "RPBE": null, "ωB97M-V": 1.1}, "spread_in_decades": 1.1}, {"celsius": 350, "log10_per_second": {"r²SCAN+rVV10": 2.8, "HSE06-D3(BJ)": 2.4, "rev-vdW-DF2": 3.2, "RPBE": null, "ωB97M-V": 2.8}, "spread_in_decades": 0.8}]}, {"of": "Backwards from the path's end over the saddle. The molecule can desorb instead, so this doesn't rank gases by how readily they react.", "rates": [{"celsius": 150, "log10_per_second": {"r²SCAN+rVV10": -1.0, "HSE06-D3(BJ)": -2.1, "rev-vdW-DF2": -0.5, "RPBE": null, "ωB97M-V": -1.3}, "spread_in_decades": 1.6}, {"celsius": 250, "log10_per_second": {"r²SCAN+rVV10": 1.3, "HSE06-D3(BJ)": 0.4, "rev-vdW-DF2": 1.7, "RPBE": null, "ωB97M-V": 1.0}, "spread_in_decades": 1.3}, {"celsius": 350, "log10_per_second": {"r²SCAN+rVV10": 2.9, "HSE06-D3(BJ)": 2.1, "rev-vdW-DF2": 3.2, "RPBE": null, "ωB97M-V": 2.7}, "spread_in_decades": 1.1}]}]}, "states": {"about": "All of these are r²SCAN+rVV10's, unless a key names another method. An atom's number is its place in the cell, and a bonded neighbour is any atom within about 1.3 times the sum of the covalent radii, which at a saddle can be a mere contact. Energies count from the surface before the step, with any arriving gas far away. An imaginary wavenumber is from DFT's curvature along a direction that the optimiser's model gave, so its size is a lower limit. A slab's gap and edges are those of the whole thin slab at its k-points, surface states and underside included, so they aren't the material's own. Where a molecule has no bound empty level, its LUMO is a state of its box. The dipole is the whole cell's, and is positive where its positive end is on top.", "in_order": [{"state": "the surface before the step", "is": "a minimum", "lengths_Å": {"F99–Al17": 1.64}, "bonded_neighbours_Å": {"Al17": "F99 1.64, F79 1.80, F37 1.80, F102 1.83, F95 1.86", "F99": "Al17 1.64"}, "bader_charges_e": {"Al17": 2.64, "F99": -0.86}, "gap_eV": {"r²SCAN+rVV10": 6.56, "HSE06-D3(BJ)": 7.94}, "band_edges_from_the_vacuum_eV": {"r²SCAN+rVV10": {"highest_filled": -9.36, "lowest_empty": -2.8}, "HSE06-D3(BJ)": {"highest_filled": -10.57, "lowest_empty": -2.63}}, "dipole_e_Å": 0.62}, {"state": "the arriving gas", "is": "a molecule of SiCl₄", "lengths_Å": {"Si105–Cl109": 2.02}, "bonded_neighbours_Å": {"Si105": "Cl109 2.02, Cl106 2.02, Cl107 2.02, Cl108 2.02", "Cl109": "Si105 2.02"}, "bader_charges_e": {"Si105": 3.03, "Cl109": -0.76}, "homo_lumo_gap_eV": {"r²SCAN+rVV10": 7.08, "HSE06-D3(BJ)": 7.89}}, {"state": "the adsorbed complex", "is": "a minimum off the path, the lowest that was found with the gas whole, which may lie at another site", "energy_eV": -0.74, "lengths_Å": {"Si105–Cl109": 2.01, "Cl107–Al19": 2.55, "Cl107–F74": 2.92}, "bonded_neighbours_Å": {"Al19": "F58 1.76, F40 1.77, F71 1.77, F27 1.78, F74 1.81, Cl107 2.55", "F74": "Al19 1.81, Al15 1.83", "Si105": "Cl106 1.99, Cl108 1.99, Cl109 2.01, Cl107 2.11", "Cl107": "Si105 2.11, Al19 2.55", "Cl109": "Si105 2.01"}, "bader_charges_e": {"Al19": 2.65, "F74": -0.89, "Si105": 3.02, "Cl107": -0.77, "Cl109": -0.74, "sum over the atoms from the gas": 0.06}, "gap_eV": {"r²SCAN+rVV10": 6.49, "HSE06-D3(BJ)": 7.49}, "dipole_e_Å": 1.22, "other_bonds_since_the_reactants": "Al19–Cl107 formed"}, {"state": "the path's start", "is": "a minimum", "energy_eV": -0.27, "lengths_Å": {"Cl109–Al17": 3.78, "Si105–F99": 3.42, "Si105–Cl109": 2.03, "F99–Al17": 1.64}}, {"state": "the saddle", "is": "a saddle", "energy_eV": 0.36, "lengths_Å": {"Cl109–Al17": 2.28, "Si105–F99": 1.79, "Si105–Cl109": 2.37, "F99–Al17": 1.86}, "angles_deg": {"Si105–Cl109–Al17": 86, "F99–Al17–Cl109": 76, "Cl109–Si105–F99": 75, "Al17–F99–Si105": 121}, "imaginary_wavenumber_per_cm": 50, "bonded_neighbours_Å": {"Al17": "F37 1.79, F79 1.79, F99 1.86, F102 1.88, F95 1.90, Cl109 2.28", "F99": "Si105 1.79, Al17 1.86", "Si105": "F99 1.79, Cl108 2.04, Cl107 2.05, Cl106 2.06, Cl109 2.37", "Cl109": "Al17 2.28, Si105 2.37"}, "bader_charges_e": {"Al17": 2.63, "F99": -0.9, "Si105": 3.04, "Cl109": -0.75}, "gap_eV": {"r²SCAN+rVV10": 5.23, "HSE06-D3(BJ)": 6.11}, "dipole_e_Å": 0.76}, {"state": "the path's end", "is": "a minimum", "energy_eV": -0.66, "lengths_Å": {"Cl109–Al17": 2.09, "Si105–F99": 1.58, "Si105–Cl109": 4.01, "F99–Al17": 3.49}, "bonded_neighbours_Å": {"Al17": "F79 1.80, F37 1.80, F102 1.84, F95 1.86, Cl109 2.09", "F99": "Si105 1.58", "Si105": "F99 1.58, Cl106 2.00, Cl108 2.02, Cl107 2.02", "Cl109": "Al17 2.09"}, "bader_charges_e": {"Al17": 2.61, "F99": -0.87, "Si105": 3.14, "Cl109": -0.81}, "gap_eV": {"r²SCAN+rVV10": 5.74, "HSE06-D3(BJ)": 6.6}, "dipole_e_Å": 0.8}, {"state": "the surface after the step", "is": "a minimum", "lengths_Å": {"Cl109–Al17": 2.08}, "bonded_neighbours_Å": {"Al17": "F79 1.80, F37 1.81, F102 1.84, F95 1.86, Cl109 2.08", "Cl109": "Al17 2.08"}, "bader_charges_e": {"Al17": 2.61, "Cl109": -0.81}, "gap_eV": {"r²SCAN+rVV10": 5.67, "HSE06-D3(BJ)": 6.55}, "band_edges_from_the_vacuum_eV": {"r²SCAN+rVV10": {"highest_filled": -8.45, "lowest_empty": -2.77}, "HSE06-D3(BJ)": {"highest_filled": -9.15, "lowest_empty": -2.6}}, "dipole_e_Å": 0.65}, {"state": "the leaving gas", "is": "a molecule of SiCl₃F", "lengths_Å": {"Si105–F99": 1.57}, "bonded_neighbours_Å": {"F99": "Si105 1.57", "Si105": "F99 1.57, Cl108 2.01, Cl107 2.01, Cl106 2.01"}, "bader_charges_e": {"F99": -0.86, "Si105": 3.14}, "homo_lumo_gap_eV": {"r²SCAN+rVV10": 7.46, "HSE06-D3(BJ)": 8.19}}]}, "structures": {"about": "Positions in Å of the reacting groups and the atoms that hold them, with the vacuum along +z. The minima and saddles are r²SCAN+rVV10's. The slab is periodic in its plane, so two bonded atoms may be printed a cell apart.", "the path's start": "Al17 8.90 16.92 15.01; F37 7.12 16.92 14.73; F79 10.68 17.06 14.83; F95 8.91 18.77 14.82; F99 8.87 16.33 16.54; F102 8.98 15.66 13.69; Si105 6.53 17.35 18.82; Cl106 5.20 18.05 20.17; Cl107 8.00 16.35 19.75; Cl108 5.55 16.10 17.55; Cl109 7.27 18.92 17.78", "the saddle": "Al17 8.90 16.87 15.06; F37 7.14 16.91 14.77; F79 10.68 16.99 14.87; F95 8.94 18.75 14.78; F99 8.85 15.21 15.88; F102 8.97 15.79 13.52; Si105 8.36 15.04 17.60; Cl106 8.62 15.39 19.61; Cl107 9.17 13.16 17.53; Cl108 6.35 14.97 17.27; Cl109 8.80 17.34 17.29", "the path's end": "Al17 8.90 16.93 15.04; F37 7.13 16.91 14.72; F79 10.69 17.07 14.84; F95 8.91 18.78 14.82; F99 8.55 13.49 15.48; F102 8.99 15.68 13.70; Si105 8.28 12.43 16.62; Cl106 9.28 12.90 18.28; Cl107 8.91 10.64 15.89; Cl108 6.29 12.40 16.93; Cl109 8.84 16.37 17.05"}, "notes_on_the_results": {"doubts": ["The path's start lies 0.47 eV above the adsorbed complex. No path up to it was converged, so a higher saddle may lie there.", "In the adsorbed complex, from which the barrier counts, the gas is bonded to Al19 and not to the reacting site. It binds there by 0.74 eV in r²SCAN+rVV10, so much of that value may be its release, and not the reaction's own barrier."]}, "run_times": ["search for a molecule's low forms with the learned potential OrbMol-v2, 2 runs (5 atoms): 13 to 18 s each on 8 vCPUs (AMD EPYC).", "search for the step's paths with the learned potential PET-MAD and D3(BJ) (109 atoms): 3,088 s on 16 vCPUs (Intel Xeon).", "r²SCAN+rVV10 relaxation, with the learned potential PET-MAD choosing the steps, 9 runs (104 to 109 atoms): 37 to 130 s each on 16 vCPUs (AMD EPYC, Intel Xeon).", "r²SCAN+rVV10 single point, with a search for lower electronic states, 12 runs (104 to 109 atoms): 44 to 359 s each on 16 vCPUs (AMD EPYC, Intel Xeon).", "r²SCAN+rVV10 relaxation of a molecule in the DFT code, with the learned potential PET-MAD choosing the steps, 3 runs (5 atoms): 16 to 72 s each on 8 vCPUs (AMD EPYC, Intel Xeon).", "r²SCAN+rVV10 single point of a molecule in the DFT code, with a search for lower electronic states, 5 runs (5 atoms): 22 to 51 s each on 8 vCPUs (AMD EPYC, Intel Xeon).", "r²SCAN+rVV10 search for saddles and their ends in the DFT code, with the learned potential PET-MAD choosing the steps (109 atoms): 729 s on 16 vCPUs (AMD EPYC).", "rev-vdW-DF2 single point of a molecule in the DFT code, with a search for lower electronic states, 4 runs (5 atoms): 15 to 36 s each on 8 vCPUs (AMD EPYC, AMD EPYC 9755).", "RPBE single point of a molecule in the DFT code, with a search for lower electronic states, 4 runs (5 atoms): 8 to 15 s each on 8 vCPUs (AMD EPYC, Intel Xeon).", "HSE06-D3(BJ) single point of a molecule in the DFT code, with a search for lower electronic states, 4 runs (5 atoms): 16 to 30 s each on 8 vCPUs (AMD EPYC, Intel Xeon).", "ωB97M-V single point of a molecule in the DFT code, with a search for lower electronic states, 4 runs (5 atoms): 55 to 179 s each on 8 vCPUs (AMD EPYC, AMD EPYC 9755).", "rev-vdW-DF2 single point, with a search for lower electronic states, 3 runs (104 atoms): 31 to 259 s each on 16 vCPUs (AMD EPYC, Intel Xeon).", "RPBE single point, with a search for lower electronic states, 3 runs (104 atoms): 21 to 60 s each on 16 vCPUs (AMD EPYC, Intel Xeon).", "HSE06-D3(BJ) single point, with a search for lower electronic states (104 atoms): 155 s on 16 vCPUs (AMD EPYC).", "ωB97M-V single point, with a search for lower electronic states (104 atoms): 1,062 s on 16 vCPUs (Intel Xeon).", "rev-vdW-DF2 single points on 4 structures in the DFT code, with a search for lower electronic states (109 atoms): 226 s on 16 vCPUs (Intel Xeon).", "RPBE single points on 4 structures in the DFT code, with a search for lower electronic states (109 atoms): 348 s on 16 vCPUs (Intel Xeon).", "HSE06-D3(BJ) single points on 4 structures in the DFT code, with a search for lower electronic states (109 atoms): 1,529 s on 16 vCPUs (AMD EPYC 9755).", "ωB97M-V single points on 4 structures in the DFT code, with a search for lower electronic states (109 atoms): 4,236 s on 16 vCPUs (AMD EPYC 9755).", "r²SCAN+rVV10 force constants by finite differences in the DFT code, 5 runs (104 to 109 atoms): 341 to 1,762 s each on 16 vCPUs (AMD EPYC, Intel Xeon).", "r²SCAN+rVV10 force constants by finite differences in the DFT code, 2 runs (5 atoms): 74 to 347 s each on 8 vCPUs (AMD EPYC, Intel Xeon).", "search for bound states with the learned potential PET-MAD and D3(BJ) (109 atoms): 239 s on 16 vCPUs (AMD EPYC).", "HSE06-D3(BJ) single point, with a search for lower electronic states, 2 runs (104 atoms): 11 to 12 s each on one H200.", "ωB97M-V single point, with a search for lower electronic states, 2 runs (104 atoms): 23 to 33 s each on one H200.", "search for low forms with the learned potential PET-MAD and D3(BJ) (104 atoms): 915 s on 16 vCPUs (AMD EPYC).", "r²SCAN+rVV10 relaxation of a molecule in the DFT code, with the learned potential OrbMol-v2 choosing the steps, 2 runs (5 atoms): 16 to 17 s each on 16 vCPUs (AMD EPYC)."]}